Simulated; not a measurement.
{"formula": "ZnMn2S4", "space_group": "Fd-3m", "property": "band gap", "method": {"name": "HSE06, without phonons or spin–orbit coupling", "program": "dft"}, "notes": ["HSE06 exaggerates a metal's splitting of the spins, and can make a half-metal of one that really has no such gap, or no moments.", "The calculation keeps the crystal's symmetry, so it could miss a gap that needs orbitals or charges to order, or atoms to pair.", "The remaining notes are on the crystal's structure and ground state.", "Without a U, r²SCAN can turn an insulating sulfide or selenide with moments into a metal, as r²SCAN did GaV₄S₈ in our tests, though most such metals had no gap in HSE06 either.", "r²SCAN can give a metal moments that are too large, or that the real one lacks, and can choose the wrong order."], "caution": "Some of these results are doubtful; see the notes after them.", "structure": {"origin_choice": 2, "cell": {"a": 10.112}, "sites": [["Zn", "8a", 0.125, 0.125, 0.125], ["Mn", "16d", 0.5, 0.5, 0.5], ["S", "32e", 0.2579, 0.2579, 0.2579]], "relaxed_in": "r²SCAN", "starting_structure": "a calculated one from the Materials Project"}, "values": {"band_gap_eV": 0.0, "gap_of_one_spin_eV": 2.1}, "ground_state": {"method": "r²SCAN", "program": "dft", "energy_above_hull_meV_per_atom": 39, "band_gap_eV": 0.0, "magnetic_order": "ferromagnetic"}, "notes_on_the_results": {"notes": ["It is a half-metal in HSE06: the minority spin has a gap of 2.10 eV, with the Fermi level about 1.1 eV above the gap's lower edge.", "In r²SCAN it is a half-metal too.", "The remaining notes are on the crystal's structure and ground state.", "The Mn ions lie on a symmetry axis and, by a rough count from the net moment, may have their d level partly filled, and no run started from a Jahn–Teller distortion that alternates from ion to ion. So r²SCAN could have missed a gap that needs such a distortion, or an order of the orbitals or charges."], "on_the_method": {"known_error": "In our tests HSE06 and r²SCAN disagreed on which magnets are half-metals, as on Co₂MnSi and Co₂FeSi, and we have no test of one spin's gap against measurement."}}, "run_times": {"this_property": ["HSE06 single point with band energies, 2 runs (14 atoms, 4×4×4 k-mesh, bands at 3 k-points, spin-polarised): 1.9 to 2.6 min each on 16 vCPUs.", "PBEsol+U single point, 2 runs (14 atoms, 2×2×2 k-mesh, spin-polarised): 3 to 5 s each on 4 vCPUs (AMD EPYC).", "PBEsol+U search for the lowest filling of the orbitals (14 atoms, 2×2×2 k-mesh, spin-polarised, light settings): 3 s on 4 vCPUs (AMD EPYC).", "Together these used 72 vCPU-minutes."]}}